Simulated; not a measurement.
{"formula": "AcFeO3", "space_group": "Pm-3m", "property": "effective masses", "method": {"name": "r²SCAN+U without spin–orbit coupling or phonons, as the bare bands' conductivity masses, averaged over each edge's carriers at 300 K", "program": "The DFT code and BoltzTraP2 26.3.1", "known_error": "We have no test on magnets or on bands as narrow as its electrons', whose masses depend strongly on the functional and the U, and whose real carriers often hop as small polarons."}, "notes": ["The distance to the next band is the least at one k-point, among the states within 0.1 eV of the edge.", "The moments are held in their order, which a real crystal may have lost at 300 K. Another order, even of nearly the same energy, can halve or double a heavy mass.", "These masses can depend strongly on the U, and with the same U two codes differed by a quarter in one of our tests. Real carriers in such a crystal may hop as small polarons, which are left out.", "The remaining notes are on the crystal's structure and ground state.", "In our tests on oxides, the gap in r²SCAN with a U missed measured ones by 0.5 eV on average, and was about as often too wide as too narrow.", "r²SCAN+U can choose the wrong magnetic order, or give one to a crystal that really has none."], "caution": "The crystal's structure or ground state is in some doubt; see the notes after the results.", "structure": {"cell": {"a": 3.981}, "sites": [["Fe", "1a", 0, 0, 0], ["Ac", "1b", 0.5, 0.5, 0.5], ["O", "3d", 0.5, 0, 0]], "relaxed_in": "r²SCAN+U (U = 2.5 eV on Fe)", "starting_structure": "a calculated one from the Materials Project"}, "values": {"electron_mass_mₑ": 6.2, "electron_density_of_states_mass_mₑ": 15, "effective_density_of_conduction_states_at_300_K_per_cm3": 1.5e+21, "distance_to_the_next_conduction_band_of_its_spin_eV": 0.0, "hole_mass_mₑ": 0.84, "hole_density_of_states_mass_mₑ": 8.2, "effective_density_of_valence_states_at_300_K_per_cm3": 5.9e+20, "distance_to_the_next_valence_band_of_its_spin_eV": 0.0}, "ground_state": {"method": "r²SCAN+U", "program": "dft", "energy_above_hull_meV_per_atom": 9, "magnetic_order": "antiferromagnetic"}, "notes_on_the_results": {"notes": ["Two bands of one spin meet at the valence top, to within 5 meV.", "The magnetic cell is twice as large as the crystal's primitive cell. That folds the bands, so the next band can be the same one, brought from another wavevector.", "The remaining notes are on the crystal's structure and ground state.", "The crystal lies 9 meV per atom above another structure of this formula, one built by analogy with a form of PrFeO₃, in space group Pnma."]}, "run_times": {"this_property": ["r²SCAN+U single point with band energies, 2 runs (10 atoms, 7×7×7 k-mesh, spin-polarised): 18 s (bands at 1 k-point) and 32 s (bands at 22 k-points) on 4 vCPUs (Intel Xeon).", "r²SCAN+U single point with band energies, 5 runs (10 atoms, 7×7×7 k-mesh, spin-polarised): from 13 s (bands at 137 k-points) to 36 s (bands at 257 k-points) on 16 vCPUs, summing to 1.9 min.", "BoltzTraP2, band interpolation and Boltzmann transport (10 atoms, 10 bands, 624 irreducible k-points): 34 s on 4 vCPUs (AMD EPYC).", "Together these used 37 vCPU-minutes."]}}